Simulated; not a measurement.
{"formula": "TlNbCl6", "space_group": "C2/c", "property": "spin–orbit splittings at the band edges", "method": {"name": "r²SCAN with spin–orbit coupling", "program": "dft", "known_error": "In our tests on 11 semiconductors with no atom heavier than tellurium, r²SCAN's split-off energies were typically 5% under the measured ones (in Carrier and Wei, arXiv:cond-mat/0403409), while its gaps are usually too narrow, and its spin splittings have had only one test against measurement (Sakano et al., arXiv:1205.3005)."}, "notes": ["The bands, and so the gap, were made self-consistent with spin–orbit coupling, with no atom moved.", "The crystal has an inversion, which with time reversal keeps every level twofold, so no band's spins are split.", "The remaining notes are on the crystal's structure and ground state.", "The gap of a halide in r²SCAN+rVV10 is typically 25 to 35% too narrow, by our tests."], "values": {"r²SCAN_gap_without_the_coupling_eV": 2.39, "r²SCAN_gap_with_the_coupling_eV": 2.37, "valence_top_at": "Γ", "conduction_bottom_at": "Γ", "valence_spin_splitting_meV": 0, "valence_spin_splitting_coefficient_α_eV_Å": 0, "conduction_spin_splitting_meV": 0, "conduction_spin_splitting_coefficient_α_eV_Å": 0}, "structure": {"cell": {"a": 11.685, "b": 6.094, "c": 11.768, "beta": 101.14}, "sites": [["Tl", "4e", 0, 0.0839, 0.25], ["Nb", "4c", 0.25, 0.25, 0], ["Cl", "8f", 0.076, 0.4031, 0.8936], ["Cl", "8f", 0.1447, 0.0671, 0.5329], ["Cl", "8f", 0.2121, 0.4086, 0.1722]], "relaxed_in": "r²SCAN+rVV10", "starting_structure": "a calculated one from the Materials Project"}, "ground_state": {"method": "r²SCAN+rVV10", "program": "dft", "energy_above_hull_meV_per_atom": 0, "magnetic_order": "none"}, "notes_on_the_results": {"notes": ["Without the coupling, neither edge is a threefold level that lies clear of the other bands, so no split-off energy is given."]}, "run_times": {"this_property": ["r²SCAN single point, 2 runs (16 atoms): 6 s (24 k-points) and 20 s (98 k-points) on 4 vCPUs (Intel Xeon 6975P-C).", "r²SCAN single point with band energies, 2 runs (16 atoms, 24 k-points): 25 s (bands at 20 k-points) and 32 s (bands at 79 k-points) on 4 vCPUs.", "r²SCAN+SOC single point with band energies (16 atoms, 24 k-points, with a search for the band edges over many further k-points): 20 s on 16 vCPUs (Intel Xeon).", "Together these used 11 vCPU-minutes."]}}